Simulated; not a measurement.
{"material": "LaPb₃ on Si(110)", "family": "metallic compounds on silicon and germanium", "design": {"semiconductor": "Si", "face": "(110)", "contact": "LaPb3"}, "name": "LaPb₃ on Si(110)", "semiconductor": "Si", "semiconductor_face": "(110)", "contact": "LaPb3", "contact_structure": "relaxed from COD 1538830", "contact_space_group": "Pm-3m", "spin": "none, so any magnetic order is left out", "terminating_element": null, "segregated_element": null, "method": "Periodic cells of alternating semiconductor and contact, each with two interfaces and its own orientation of the contact, which takes the strain. The learned potential PET-MAD chose each cell's endings and arrangement. Our DFT code then relaxed all but the semiconductor's middle in r²SCAN (PAW, 480 eV). A barrier joins r²SCAN's Fermi level to the bulk's HSE06 band edges through the electrostatic potential in that middle, with spin–orbit coupling in the valence edge. It and the interface energy are means of the cell's two interfaces. The interface energy is against the bulk semiconductor and the strained contact, whose strain energy is the learned potential's, at the chemical potentials given, which are in the middle of any range that is left free, and against the pure element for any added atoms. That with no reservoir has each cell at the potentials that favour it least, of those that the two crystals allow. A relaxation has settled once its forces are under 0.12 eV/Å and the next step promises under 0.03 eV, or once they are under 0.35 eV/Å and two steps have gained under 0.03 eV.", "check_against_measurements": {"summary": "This method failed its comparison with measurements on such contacts. Against published barriers of 12 compound contacts on Si and Ge, half of them sputtered nitrides and most with one reading, it was 0.30 eV off (root mean square). The difference between two contacts was 0.36 eV off, which is worse than the 0.26 eV of predicting none, and had the right sign in only 7 of 18 pairs that differ by 0.2 eV or more. Three of the nitrides, including the worst miss, had an amorphous layer at the interface, which the calculation lacks, but it fails without them too. SiGe and interface energies are unchecked. So these values are this method's, and aren't known to be a real contact's.", "properties": {}}, "notes": ["with one cell, the barrier is that of the arrangement found, and another search could give a different one", "every interface is clean and at 0 K; the search lets the outer 3 to 4 Å of each crystal mix, which for a reactive metal can take up most or all of the contact, as that may be only 11 Å thick", "the search is short and can miss the lowest arrangement, and the barriers have no image lowering or band bending", "the k-mesh is shifted to leave out the zone's centre, so states at a band's very edge aren't sampled; a negative barrier means that the Fermi level lies in the band, and its size is rough", "VASP supplied the band edges' small steps from the k-mesh to the true extrema, and the spin–orbit shift"], "electron_barrier_eV": 0.59, "hole_barrier_eV": 0.53, "hse06_band_gap_eV": 1.12, "interface_energy_J_per_m2": 0.79, "interface_energy_with_no_reservoir_J_per_m2": 1.35, "values_are": "means over the cells", "cells_without_a_result": 0, "barrier_standard_error_eV": 0.15, "barrier_standard_error_is": "from the difference between a cell's two interfaces", "chemical_potentials_against_the_elements_eV": {"Si": 0.0, "La": -1.1, "Pb": -0.37}, "cells": [{"contact_face": "(110)", "contact_strains_percent": [-4.8, -4.8], "area_angstrom2": 62.8, "formula": "La10Pb18Si76", "electron_barrier_eV": 0.59, "hole_barrier_eV": 0.53, "interface_energy_J_per_m2": 0.79, "rough_electron_barriers_at_the_semiconductors_upper_and_lower_faces_from_the_field_in_its_middle_eV": [0.44, 0.74], "depth_of_the_deepest_atom_whose_bonding_differs_from_the_bulks_angstrom": 3.7, "k_mesh": [4, 4, 1], "largest_force_eV_per_angstrom": 0.16, "relaxation_settled": true, "thickest_mixed_layer_angstrom": 1.2, "contact_atoms": 28, "contact_atoms_over_3.6_angstrom_from_the_semiconductors": 17, "structure_from_the_learned_potential": {"lattice_angstrom": [[3.846, 5.44, 0.0], [-7.693, 5.44, 0.0], [-0.477, 3.616, 38.313]], "species": ["Pb", "Pb", "Pb", "Pb", "La", "Pb", "La", "La", "Si", "Si", "Si", "Si", "Si", "Si", "Si", "Si", "Si", "Si", "Si", "Si", "Si", "Si", "Si", "Si", "Si", "Si", "Si", "Si", "Si", "Si", "Si", "Si", "Si", "Si", "Si", "Si", "Si", "Si", "Si", "Si", "Si", "Si", "Si", "Si", "Si", "Si", "Si", "Si", "Si", "Si", "Si", "Si", "Si", "Si", "Si", "Si", "Si", "Si", "Si", "Si", "Si", "Si", "Si", "Si", "Si", "Si", "Si", "Si", "Si", "Si", "Si", "Si", "Si", "Si", "Si", "Si", "Si", "Si", "Si", "Si", "La", "Si", "Si", "Si", "Si", "La", "Pb", "La", "Pb", "Pb", "Pb", "Pb", "La", "La", "Pb", "Pb", "Pb", "Pb", "Pb", "Pb", "La", "La", "Pb", "Pb"], "cartesian_positions_angstrom": [[-4.92, 9.04, -16.087], [-0.827, 6.394, -15.988], [-6.988, 6.454, -15.951], [-2.872, 3.496, -15.938], [-2.025, 9.193, -14.227], [-4.876, 6.958, -13.689], [1.954, 5.668, -13.621], [-2.094, 5.237, -13.275], [-1.895, 2.665, -11.641], [-3.755, 9.667, -11.611], [0.058, 4.118, -11.58], [-2.034, 7.995, -11.537], [-3.988, 3.944, -11.515], [2.022, 2.856, -11.502], [-1.899, 1.395, -9.656], [-7.651, 5.492, -9.637], [0.028, 5.443, -9.639], [-3.889, 5.386, -9.642], [-5.736, 6.847, -9.63], [-1.954, 6.725, -9.596], [-3.823, 9.55, -7.713], [-1.936, 8.138, -7.695], [-1.914, 2.732, -7.709], [0.012, 4.095, -7.702], [-3.859, 4.06, -7.7], [1.946, 2.75, -7.697], [-1.928, 6.791, -5.766], [-5.759, 6.811, -5.777], [-1.917, 1.367, -5.779], [-3.852, 5.43, -5.775], [0.01, 0.009, -5.772], [0.005, 5.443, -5.77], [-3.846, 4.08, -3.846], [-3.846, 9.519, -3.846], [0.0, 4.08, -3.846], [-1.923, 8.159, -3.846], [1.923, 2.72, -3.846], [-1.923, 2.72, -3.846], [-1.923, 6.8, -1.923], [-5.77, 6.8, -1.923], [-1.923, 1.36, -1.923], [-3.846, 5.44, -1.923], [0.0, 0.0, -1.923], [0.0, 5.44, -1.923], [-3.846, 4.08, 0.0], [-3.846, 9.519, 0.0], [0.0, 4.08, 0.0], [-1.923, 8.159, 0.0], [1.923, 2.72, 0.0], [-1.923, 2.72, 0.0], [-1.923, 6.8, 1.923], [-5.77, 6.8, 1.923], [-1.923, 1.36, 1.923], [-3.846, 5.44, 1.923], [0.0, 0.0, 1.923], [0.0, 5.44, 1.923], [-3.846, 4.08, 3.846], [-3.846, 9.519, 3.846], [0.0, 4.08, 3.846], [-1.923, 8.159, 3.846], [1.923, 2.72, 3.846], [-1.923, 2.72, 3.846], [-1.93, 6.801, 5.798], [-5.782, 6.806, 5.758], [-1.911, 1.347, 5.786], [-3.858, 5.431, 5.774], [0.016, -0.016, 5.767], [-0.016, 5.451, 5.79], [-3.868, 3.961, 7.622], [1.856, 2.833, 7.596], [-3.852, 9.502, 7.69], [-0.07, 4.139, 7.749], [-1.912, 2.674, 7.738], [-2.012, 8.022, 7.85], [-3.718, 5.996, 8.697], [-5.806, 6.847, 9.395], [-3.796, 10.79, 9.623], [1.981, 6.74, 9.69], [-1.893, 6.7, 9.938], [0.087, 5.289, 9.844], [-5.02, 4.27, 10.765], [-5.65, 7.353, 11.687], [-3.24, 7.482, 11.875], [0.381, 3.775, 11.737], [-1.544, 2.37, 11.761], [-4.426, 10.269, 12.711], [-2.653, 4.615, 13.142], [-0.395, 6.952, 13.13], [-5.453, 4.691, 14.629], [0.579, 4.37, 14.855], [-3.523, 7.472, 14.854], [-1.411, 1.823, 14.984], [-6.267, 7.245, 16.874], [-2.486, 4.65, 16.604], [-4.381, 10.015, 16.784], [-0.59, 7.382, 16.628], [-3.388, 7.304, 18.611], [0.455, 4.615, 18.534], [-5.316, 4.555, 18.602], [-1.517, 1.869, 18.52], [-4.314, 9.998, 20.541], [-0.541, 7.295, 20.442], [-6.287, 7.344, 20.531], [-2.491, 4.589, 20.471]]}, "structure_relaxed_in_r2scan": {"lattice_angstrom": [[3.846, 5.44, 0.0], [-7.693, 5.44, 0.0], [-0.462, 3.596, 38.424]], "species": ["Pb", "Pb", "Pb", "Pb", "La", "Pb", "La", "La", "Si", "Si", "Si", "Si", "Si", "Si", "Si", "Si", "Si", "Si", "Si", "Si", "Si", "Si", "Si", "Si", "Si", "Si", "Si", "Si", "Si", "Si", "Si", "Si", "Si", "Si", "Si", "Si", "Si", "Si", "Si", "Si", "Si", "Si", "Si", "Si", "Si", "Si", "Si", "Si", "Si", "Si", "Si", "Si", "Si", "Si", "Si", "Si", "Si", "Si", "Si", "Si", "Si", "Si", "Si", "Si", "Si", "Si", "Si", "Si", "Si", "Si", "Si", "Si", "Si", "Si", "Si", "Si", "Si", "Si", "Si", "Si", "La", "Si", "Si", "Si", "Si", "La", "Pb", "La", "Pb", "Pb", "Pb", "Pb", "La", "La", "Pb", "Pb", "Pb", "Pb", "Pb", "Pb", "La", "La", "Pb", "Pb"], "cartesian_positions_angstrom": [[-4.918, 9.136, -16.125], [-0.829, 6.431, -16.063], [-6.995, 6.464, -16.027], [-2.848, 3.572, -16.02], [-1.92, 9.194, -14.194], [-4.92, 7.007, -13.747], [1.954, 5.576, -13.482], [-2.108, 5.284, -13.261], [-1.931, 2.631, -11.646], [-3.753, 9.631, -11.594], [0.01, 4.08, -11.555], [-2.025, 7.977, -11.522], [-3.976, 3.919, -11.506], [1.989, 2.831, -11.501], [-1.914, 1.385, -9.636], [-7.662, 5.481, -9.63], [0.022, 5.42, -9.614], [-3.886, 5.371, -9.637], [-5.742, 6.828, -9.62], [-1.948, 6.717, -9.572], [-3.829, 9.547, -7.705], [-1.941, 8.136, -7.684], [-1.922, 2.725, -7.699], [0.01, 4.081, -7.682], [-3.866, 4.055, -7.687], [1.947, 2.74, -7.693], [-1.931, 6.788, -5.76], [-5.761, 6.807, -5.773], [-1.919, 1.363, -5.774], [-3.855, 5.428, -5.771], [0.008, 0.006, -5.77], [0.003, 5.441, -5.764], [-3.846, 4.08, -3.846], [-3.846, 9.519, -3.846], [0.0, 4.08, -3.846], [-1.923, 8.159, -3.846], [1.923, 2.72, -3.846], [-1.923, 2.72, -3.846], [-1.923, 6.8, -1.923], [-5.77, 6.8, -1.923], [-1.923, 1.36, -1.923], [-3.846, 5.44, -1.923], [0.0, 0.0, -1.923], [0.0, 5.44, -1.923], [-3.846, 4.08, 0.0], [-3.846, 9.519, 0.0], [0.0, 4.08, 0.0], [-1.923, 8.159, 0.0], [1.923, 2.72, 0.0], [-1.923, 2.72, 0.0], [-1.923, 6.8, 1.923], [-5.77, 6.8, 1.923], [-1.923, 1.36, 1.923], [-3.846, 5.44, 1.923], [0.0, 0.0, 1.923], [0.0, 5.44, 1.923], [-3.846, 4.08, 3.846], [-3.846, 9.519, 3.846], [0.0, 4.08, 3.846], [-1.923, 8.159, 3.846], [1.923, 2.72, 3.846], [-1.923, 2.72, 3.846], [-1.921, 6.798, 5.782], [-5.778, 6.798, 5.752], [-1.908, 1.352, 5.795], [-3.849, 5.419, 5.792], [0.015, -0.014, 5.764], [-0.011, 5.454, 5.783], [-3.892, 3.923, 7.622], [1.855, 2.819, 7.588], [-3.861, 9.496, 7.674], [-0.068, 4.147, 7.751], [-1.91, 2.671, 7.761], [-2.039, 7.991, 7.825], [-3.771, 6.06, 8.547], [-5.853, 6.861, 9.412], [-3.81, 10.758, 9.626], [1.988, 6.746, 9.723], [-1.947, 6.672, 9.913], [0.082, 5.296, 9.856], [-4.955, 4.326, 10.679], [-5.654, 7.295, 11.714], [-3.244, 7.453, 11.874], [0.376, 3.773, 11.769], [-1.541, 2.36, 11.829], [-4.377, 10.231, 12.685], [-2.614, 4.674, 13.174], [-0.476, 7.122, 13.21], [-5.439, 4.736, 14.684], [0.567, 4.465, 14.891], [-3.552, 7.494, 14.87], [-1.383, 1.828, 14.923], [-6.301, 7.274, 16.848], [-2.515, 4.623, 16.657], [-4.382, 10.044, 16.791], [-0.565, 7.357, 16.694], [-3.412, 7.332, 18.596], [0.466, 4.624, 18.528], [-5.356, 4.583, 18.606], [-1.5, 1.879, 18.562], [-4.324, 9.997, 20.56], [-0.546, 7.299, 20.463], [-6.278, 7.317, 20.656], [-2.522, 4.628, 20.458]]}}], "notes_on_the_results": {"notes": ["the search could add or remove atoms at the chemical potentials given, as if from a reservoir, and the interface energy includes what that gained; had the two crystals been their only source, with pure elements left over, the same cells would give 1.35 J/m², or less if those elements reacted in turn"]}, "run_times": ["structure search with the learned potential PET-MAD (104 atoms): 489 s on 16 vCPUs (AMD EPYC).", "r²SCAN relaxation in our DFT code (104 atoms): 106 s on 16 vCPUs (AMD EPYC).", "r²SCAN single point in our DFT code (104 atoms): 280 s on 16 vCPUs (AMD EPYC)."]}